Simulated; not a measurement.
{"formula": "SnP3O9", "space_group": "P-6c2", "property": "magnetic ground state among collinear orders", "method": {"name": "r²SCAN", "program": "dft", "known_error": "On insulators without a U in our tests, it told rightly whether a magnet has a net moment or is an antiferromagnet in 124 of 135, missed measured ordered moments by 0.4 μB on average, and gave an order to 9 of 22 that really have none. Its competing phases and elements may have used any of our builds. Put on one zero, their energies agreed within 0.13 meV per atom in nine of ten, but about one magnetic run in fifty ended in another state."}, "notes": ["The moments are spins alone, and a site's is that within a sphere whose radius is about 0.4 of its atom's shortest bond.", "A label such as O2 counts that element's sites, in the structure's order.", "The values with spin–orbit coupling rest on a further run, with no atom moved and the spins started along c. All the others leave it out."], "caution": "Some of these results are doubtful; see the notes after them.", "structure": {"cell": {"a": 6.765, "c": 10.203}, "sites": [["Sn", "2a", 0, 0, 0], ["P", "6k", 0.1085, 0.3925, 0.25], ["O", "6k", 0.1021, 0.6247, 0.25], ["O", "12l", 0.2638, -0.0049, 0.1251]], "relaxed_in": "r²SCAN", "starting_structure": "a calculated one from the Materials Project"}, "values": {"magnetic_order": "antiferromagnetic", "kind_of_order_is_decided_in_this_method": true, "net_moment_μB_per_formula_unit": 0.0, "site_moments_μB": {"Sn": [0.17, -0.17], "O2": [0.04, -0.04]}, "with_spin_orbit": {"sizes_of_spin_moments_μB": {"Sn": 0.17}}, "without_it_on_the_same_k_points": {"sizes_of_spin_moments_μB": {"Sn": 0.17}}, "list_of_orders": [{"order": "the ground state's order (spins opposed in all of the Sn–Sn pairs at 5.11 Å and 2/3 at 6.74 Å)", "energy_meV_per_magnetic_atom": -18.5}, {"order": "spins opposed in all of the Sn–Sn pairs at 5.11 Å and none at 6.74 Å", "energy_meV_per_magnetic_atom": -18.3}, {"order": "no moments", "energy_meV_per_magnetic_atom": 0}]}, "ground_state": {"method": "r²SCAN", "program": "dft", "energy_above_hull_meV_per_atom": 94}, "notes_on_the_results": {"notes": ["By their coarse meshes of k-points, the list's energies can be several meV off.", "Another structure of this formula, one from the Materials Project in space group P312, lies 61 meV per atom below the crystal.", "Spins are opposed in all of the Sn–Sn pairs at 5.10 Å and in 2/3 at 6.77 Å. The spins form alternating (102) layers, 3.8 Å apart.", "This is the lowest state found from seven collinear starts. The list's distances and energies, per Sn, are from rougher runs with fewer k-points, on the structure relaxed from parallel spins. With the two compared states relaxed and with the full k-points, this state lies 40 meV per Sn below the state without moments.", "Where a spin is spread over several atoms, as here, the gap in r²SCAN was typically about half of HSE06's in our tests.", "By the formula's charges, its Sn has a partly filled s shell, so in the real crystal those ions may split into two valences, and have no moments. In our tests the lowest forms of BaBiO₃, SrBiO₃ and BiO₂ had two Bi sites and no moments."]}}